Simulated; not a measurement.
{"formula": "LuCrO4", "space_group": "I4_122", "property": "dielectric response", "method": {"name": "r²SCAN+U (U = 1 eV on Cr) finite displacements for the vibrations and the Born charges, by forces and Berry phases, and HSE06 perturbation theory for the electronic permittivity, at 0 K, in its magnetic order", "program": "dft", "known_error": "In our tests of this method on magnetic insulators in which HSE06 gave a value, most of them with a U, the electronic permittivity was typically 5% from the measured one (12 crystals, whose mean errors reached 10%), and the static one typically 7% (15, many measured at room temperature, whose mean errors reached 21%)."}, "notes": ["Perturbation theory here doesn't take r²SCAN with spin, so the electronic permittivity is HSE06's, on the same structure.", "The indices and the reflectance, at normal incidence, hold well below the gap and above the vibrations, and the polarisability is by Clausius and Mossotti's relation. A single permittivity is a mean over directions, and the single index and the reflectance follow from the mean electronic permittivity. The principal indices are listed lowest first, and the birefringence is their spread.", "Tensors have x along a and y in the plane of a and b, and a Born tensor is that of the atom at its site's listed position, with a row for each direction of the field.", "The listed frequencies are harmonic, at Γ and transverse, with each degenerate set given once. Stability away from Γ wasn't calculated.", "The static permittivity is for a cell that keeps its shape, so it leaves out any part from a piezoelectric strain.", "The remaining notes are on the crystal's structure and ground state.", "r²SCAN+U can choose the wrong magnetic order, or give one to a crystal that really has none.", "With a U, an order of the d orbitals can distort a crystal far more than it really does."], "caution": "Some of these results are doubtful; see the notes after them.", "values": {"static_permittivity": 15.2, "electronic_permittivity": 4.21, "ionic_permittivity": 11.0, "refractive_index": 2.05, "principal_refractive_indices": [1.975, 1.975, 2.199], "birefringence": 0.225, "reflectance_below_the_gap": 0.119, "electronic_polarisability_Å3_per_formula_unit": 9.34, "static_permittivity_tensor": [[9.92, 0, 0], [0, 9.92, 0], [0, 0, 25.9]], "electronic_permittivity_tensor": [[3.9, 0, 0], [0, 3.9, 0], [0, 0, 4.84]], "born_charges_e": [{"site": "Lu", "mean": 4.42, "tensor": [[4.15, -0.4, 0], [-0.4, 4.15, 0], [0, 0, 4.94]]}, {"site": "Cr", "mean": 3.9, "tensor": [[3.18, 0.81, 0], [0.81, 3.18, 0], [0, 0, 5.33]]}, {"site": "O", "mean": -2.08, "tensor": [[-0.81, 0.34, 0.13], [0.18, -2.86, -1.16], [-0.07, -1.11, -2.57]]}], "infrared_active_frequencies_cm-1": [109, 156, 168, 182, 193, 251, 263, 309, 382, 393, 777, 794, 868], "permittivity_that_each_adds": [0.22, 0.05, 6.16, 2.34, 0.05, 0.01, 0.41, 0.01, 0.21, 0.04, 0.83, 0.58, 0.1], "other_optical_frequencies_cm-1": [93, 115, 232, 268, 325, 381, 418, 444, 800, 818, 901], "highest_polar_longitudinal_frequency_cm-1": 948}, "structure": {"cell": {"a": 7.002, "c": 6.172}, "sites": [["Lu", "4a", 0, 0, 0], ["Cr", "4b", 0, 0, 0.5], ["O", "16g", 0.0044, 0.6856, 0.9259]], "relaxed_in": "r²SCAN+U (U = 1 eV on Cr)", "starting_structure": "a measured one from the Crystallography Open Database"}, "ground_state": {"method": "r²SCAN+U", "program": "dft", "energy_above_hull_meV_per_atom": 0, "magnetic_order": "ferromagnetic"}, "notes_on_the_results": {"notes": ["Of the 11.0 that the ions add to the mean permittivity, 6.16 comes from the vibration at 168 cm⁻¹ (kinetic energy 60% O and 34% Lu) and 2.34 from that at 182 cm⁻¹ (35% Lu, 34% O and 31% Cr). The lowest vibration that adds 0.1 or more is at 109 cm⁻¹ (84% Lu and 11% Cr), and adds 0.22. The polar vibrations' mean frequency, weighted by what each adds and taken over inverse squares, is 185 cm⁻¹.", "The lowest optical vibration's kinetic energy is 98% O, and the highest one's 100% O.", "Where the gap without exact exchange is narrow or closed, as it is here, HSE06's electronic permittivity can be far off.", "For comparison, the crystal was relaxed again and calculated wholly in PBEsol, with a U of 2.8 eV on Cr. Its volume there is 0.8% smaller. Its gap on the k-mesh is then 0.33 eV. That gives a mean electronic permittivity of 7.30 and a static one of 19.3, with the lowest vibration at 90 cm⁻¹. That relaxation, and any run in PBEsol with phonons or Berry phases, count in this record's times, but not in its values.", "The remaining notes are on the crystal's structure and ground state.", "The crystal's structure is within 0.1 Å of space group I4_1/amd.", "The crystal's relaxation began in space group I4_1/amd with 12 atoms in the primitive cell, and didn't keep that symmetry.", "Learned potentials relaxed some other structures of this formula and put them higher, and DFT didn't calculate them, so one may still be lower.", "In our tests on oxides of tetravalent or pentavalent Cr, so narrow a gap in r²SCAN with a U was typically a quarter of HSE06's. So it may be several times too narrow, though the only one that we could set against measurement was too wide."]}, "run_times": {"this_property": ["r²SCAN+U finite-difference Γ-point phonons with their ground state (12 atoms, 256 k-points, spin-polarised): 4.9 min on 16 vCPUs (AMD EPYC).", "r²SCAN+U single point with Berry-phase polarisation (12 atoms, 7×7×7 k-mesh, spin-polarised): 39 s on 4 vCPUs (AMD EPYC).", "r²SCAN+U single point with Berry-phase polarisation, 10 runs (12 atoms, 7×7×7 k-mesh, spin-polarised): 28 to 50 s each on 16 vCPUs (AMD EPYC), summing to 6.8 min.", "HSE06 single point (12 atoms, 45 k-points, spin-polarised): 7.0 min on 16 vCPUs (AMD EPYC).", "HSE06 DFPT permittivity and Born charges with their ground state (12 atoms, 45 k-points, further k-points of its own for the field's response, spin-polarised): 2.6 min on 32 vCPUs (AMD EPYC).", "PBEsol+U single point, 5 runs (12 atoms, spin-polarised): from 7 s (32 k-points, light settings) to 22 s (256 k-points) on 4 vCPUs (AMD EPYC), summing to 59 s.", "PBEsol+U search for the lowest filling of the orbitals, 2 runs (12 atoms, 3×3×3 k-mesh, spin-polarised, light settings): 9 to 64 s each on 4 vCPUs (AMD EPYC).", "PBEsol+U relaxation (12 atoms, 5×5×5 k-mesh, spin-polarised, 7 steps): 33 s on 4 vCPUs (AMD EPYC).", "PBEsol+U relaxation (12 atoms, 256 k-points, spin-polarised, 2 steps): 11 s on 16 vCPUs (Intel Xeon).", "PBEsol+U single point with band energies (12 atoms, 256 k-points, bands at 96 k-points, spin-polarised): 14 s on 16 vCPUs (AMD EPYC).", "PBEsol+U single point with band energies, 2 runs (12 atoms, 256 k-points, spin-polarised): 23 s (bands at 10 k-points) and 29 s (bands at 39 k-points) on 4 vCPUs (AMD EPYC).", "PBEsol+U DFPT Γ-point phonons, permittivity and Born charges with their ground state (12 atoms, 256 k-points, further k-points of its own for the field's response, spin-polarised): 1.9 min on 16 vCPUs (AMD EPYC).", "Together these used 7.3 vCPU-hours."]}}